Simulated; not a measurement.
{"formula": "UB2", "space_group": "P6/mmm", "property": "relaxed structure and ground state", "method": {"name": "BEEF-vdW", "program": "VASP 6.6.1", "in_general": "The crystal is relaxed with density functional theory in VASP, a plane-wave PAW code, using BEEF-vdW, a nonlocal van der Waals functional that was trained on molecules, solids and surfaces, with spin. DFT starts from a learned potential's guess (PET-MAD or PET-OMat) where that lies near the starting structure, and from the starting structure too where the guess goes far. A few collinear magnetic orders are tried wherever a moment survives, and the relaxation keeps the starting symmetry unless such an order lowers it. All this is at 0 K, for perfectly ordered crystals, without zero-point energy, spin–orbit coupling or a Hubbard U. VASP gives the energies, forces and stresses, and our own optimiser moves the atoms and the cell, with the stress corrected for the finite cutoff.", "caveats": ["Spin–orbit coupling, which is left out, splits the 5f bands of uranium, and DFT can miss strong correlation in them, so the real states at the Fermi level may be quite different."]}, "notes": ["Uranium has no stable isotope, so this crystal is radioactive."], "structure": {"cell": {"a": 3.092, "c": 4.021}, "sites": [["U", "1a", 0, 0, 0], ["B", "2d", "1/3", "2/3", 0.5]], "relaxed_in": "BEEF-vdW", "starting_structure": "a measured one from the Crystallography Open Database", "before_relaxation": {"space_group": "P6/mmm", "cell": {"a": 3.13, "c": 3.989}, "sites": [["U", "1a", 0, 0, 0], ["B", "2d", "1/3", "2/3", 0.5]]}}, "values": {"volume_Å3_per_atom": 11.1, "density_g_per_cm3": 12.95, "formation_energy_eV_per_atom": -0.614, "band_gap_eV": 0.0, "magnetic_order": "none"}, "measured": ["Measured at an unlisted temperature: a = 3.130 Å and c = 3.989 Å (Toth et al., Monatshefte für Chemie - Chemical Monthly, 1961; COD 1510847). The relaxed volume is 1.6% smaller."], "notes_on_the_results": {"notes": ["Relaxed UB₂: space group P6/mmm, 3 atoms in the primitive cell, 11.10 Å³ per atom, 12.95 g/cm³", "Neighbours: U has 12 B at 2.69 Å and 6 U at 3.09 Å. B has 3 B at 1.78 Å and 6 U at 2.69 Å.", "Formation energy: −0.614 eV per atom, from α-U (space group Cmcm) and α-rhombohedral B (space group R-3m).", "Magnetism: no moments. No lower state came from starting with parallel spins. The first, coarse run had moments, which died in the relaxation.", "Band gap (BEEF-vdW): none, so it is a metal. The density of states at the Fermi level, averaged over about 0.1 eV, is 0.89 per eV per atom. Spin–orbit coupling, which is left out, splits the 5f bands of uranium, and DFT can miss strong correlation in them, so the real states at the Fermi level may be quite different."]}, "run_times": {"this_calculation": ["VASP, BEEF-vdW single point, 3 runs (3 atoms, light settings): from 16 s (800 k-points) to 2.1 min (800 k-points, spin-polarised) on 16 vCPUs (AMD EPYC), summing to 2.7 min.", "The learned potential PET-OMat, finite-difference Hessian to precondition DFT's relaxation, 3 runs (3 atoms): 10 to 13 s each on 4 vCPUs (AMD EPYC), summing to 35 s.", "VASP, BEEF-vdW relaxation, 3 runs (3 atoms): from 90 s (3,757 k-points, 3 steps) to 2.8 min (800 k-points, spin-polarised, 4 steps) on 16 vCPUs, summing to 6.1 min.", "VASP, BEEF-vdW single point with band energies (3 atoms, 1,690 k-points, bands at 255 k-points): 34 s on 16 vCPUs (AMD EPYC).", "Together these used 2.5 vCPU-hours."]}}